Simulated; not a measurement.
{"formula": "CrCmTeO6", "space_group": "P-31c", "property": "orbital make-up of the electronic states", "method": {"name": "r²SCAN+U (U = 1 eV on Cr), with Löwdin's projections of the states", "program": "our DFT code", "known_error": "In our tests on eleven compounds of Cr to Ni, VASP's U, which acts on other orbitals than our DFT code's, gave the d states 1 to 9 points more of the valence edge, in one made the lowest empty state another band's, and moved the d states' centre up by up to 0.4 eV and the anion's p down by up to 0.6 in the five where those were compared, while another choice of orbitals often changes a share by 10 to 60% of itself."}, "notes": ["Our DFT code projects the states on free atoms' orbitals, made orthogonal by Löwdin's method, and our own script averages over energy, so counts and shares are approximate.", "A shell's centre is the mean energy of the middle 80% of its filled states, over all its element's atoms, and its marks are the means around their 10% and 90% points. Its count includes its share of the bonds, so a formally empty shell has one too.", "What a shell has below the lowest energy that is counted, as in the 2s bands of N, O and F, is left out, so its count can be short.", "Energies are from the valence-band top, and states are counted down to −12 eV, or −17 for Te 5s. A shell may have gaps between its marks, so its centre is a mean and needn't be a level. Weight in a distant band can pull a mark far out, and the centre too.", "The U lowers the filled states of the shell that it acts on and raises the empty ones, so these figures depend on its size.", "In reality the 5f states of Cm are much changed by spin–orbit coupling and by correlation, which are left out, so their figures are only a rough guide.", "The shares of the highest filled and the lowest empty state are means over any states that are degenerate with them. Those within 0.3 eV can differ, since a flatter band nearby can outweigh that state.", "The rest of the states lies in shells that aren't named, such as most elements' outer s, or in no orbital, as between the atoms. Most metals' empty p shells aren't projected on, so their neighbours' counts and shares take in part of that weight.", "The d shell of Cm is wide enough to take in part of the neighbours' states, so its weight in the filled states can be too high.", "These states are calculated without spin–orbit coupling, which would split Te 5p.", "The remaining notes are on the crystal's structure and ground state.", "Nearly all the compounds of Cm from which the hull is built are copies of like elements' compounds, so a missing competing phase is likelier than usual.", "In our tests on oxides, the gap in r²SCAN with a U missed measured ones by 0.5 eV on average, and was about as often too wide as too narrow.", "r²SCAN+U can choose the wrong magnetic order, or give one to a crystal that really has none."], "caution": "The crystal's structure or ground state is in some doubt; see the notes after the results.", "structure": {"cell": {"a": 5.157, "c": 10.093}, "sites": [["Cr", "2c", "1/3", "2/3", 0.25], ["Cm", "2b", 0, 0, 0], ["Te", "2d", "2/3", "1/3", 0.25], ["O", "12i", 0.0089, 0.3717, 0.6434]], "relaxed_in": "r²SCAN+U (U = 1 eV on Cr)", "starting_structure": "a guess, made by putting other elements into another crystal's structure, with its cell estimated from like compounds, by learned potentials and a fit to DFT's volumes"}, "values": {"filled_shells": {"Cr 3d": {"electrons_per_atom": 4.1, "centre_eV": -1.89, "lower_mark_eV": -5.0, "upper_mark_eV": -0.1}, "Cm 6d": {"electrons_per_atom": 1.0, "centre_eV": -3.8, "lower_mark_eV": -6.4, "upper_mark_eV": -1.8}, "Cm 5f": {"electrons_per_atom": 7.1, "centre_eV": -1.07, "lower_mark_eV": -2.4, "upper_mark_eV": -0.5}, "Te 5s": {"electrons_per_atom": 0.7, "centre_eV": -9.88, "lower_mark_eV": -10.0, "upper_mark_eV": -7.6}, "Te 5p": {"electrons_per_atom": 1.2, "centre_eV": -6.09, "lower_mark_eV": -6.4, "upper_mark_eV": -4.3}, "O 2p": {"electrons_per_atom": 5.0, "centre_eV": -3.22, "lower_mark_eV": -6.0, "upper_mark_eV": -1.3}}, "shares_within_0.3_eV_of_the_valence_band_top_percent": {"Cr 3d": 59, "O 2p": 35, "Cm 6d": 1, "Cm 5f": 1, "Te 5p": 1, "the rest": 3}, "shares_within_0.3_eV_of_the_conduction_band_bottom_percent": {"O 2p": 29, "Te 5s": 24, "Cr 3d": 17, "the rest": 29}, "shares_of_the_highest_filled_state_percent": {"Cr 3d": 55, "O 2p": 41, "Cm 6d": 1, "the rest": 2}, "shares_of_the_lowest_empty_state_percent": {"O 2p": 26, "Te 5s": 23, "Cr 3d": 13, "the rest": 37}, "other_spins_edge_below_the_valence_band_top_eV": 0.3, "other_spins_edge_above_the_conduction_band_bottom_eV": 0.47, "top_and_bottom_have_opposite_spins": true}, "ground_state": {"method": "r²SCAN+U", "program": "our DFT code", "energy_above_hull_meV_per_atom": 0, "magnetic_order": "ferrimagnetic", "kind_of_order_is_decided_in_this_method": false}, "notes_on_the_results": {"notes": ["The remaining notes are on the crystal's structure and ground state.", "The magnetic order is undecided, since the lowest states are too close to rank with confidence.", "The gap depends on the order: in r²SCAN+U and on the same k-points, another state, with opposed spins and no net moment, has a gap that is 0.13 eV wider."]}, "run_times": {"this_property": ["Our DFT code, r²SCAN+U single point with density of states (18 atoms, 108 k-points, 1,014-point k-mesh for the density of states, spin-polarised): 34 s on 16 vCPUs (AMD EPYC)."]}}